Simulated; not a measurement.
{"formula": "Ba2Zn2F9", "space_group": "Pnma", "property": "vacancy", "of": {"defect": "Zn vacancy", "site": ["Zn", "4c", 0.0848, 0.25, 0.7391], "charge": 0}, "method": {"name": "r²SCAN supercell, relaxed in a fixed cell", "program": "dft", "known_error": "In 25 pure metals the vacancy's energy was 0.3 eV from the measured one on average and up to 1.1 eV off; no alloy or metallic compound was checked, and of magnetic compounds only two oxides, whose O vacancies were 0.3 and 0.9 eV too high."}, "notes": ["It is in a ferromagnetic supercell of 104 atoms that repeats every 9.3 Å.", "In the compound the chemical potential of Zn is at most its element's, and wherever it is lower, the vacancy costs less by as much.", "An element's sites are numbered in the order in which the structure lists them.", "The remaining notes are on the crystal's structure and ground state.", "Without a U, r²SCAN can turn an insulating oxide or halide with moments into a metal.", "r²SCAN can give a metal moments that are too large, or that the real one lacks, and can choose the wrong order."], "caution": "The crystal's structure or ground state is in some doubt; see the notes after the results.", "values": {"formation_energy_with_its_atom_put_in_its_element_eV": 8.72, "the_same_with_no_atom_moved_eV": 9.75, "element_as": "hcp Zn (space group P6_3/mmc)", "change_of_net_moment_muB": 0.0}, "structure": {"cell": {"a": 17.67, "b": 5.624, "c": 7.405}, "sites": [["Ba", "4c", 0.0373, 0.25, 0.2204], ["Ba", "4c", 0.2818, 0.25, 0.4403], ["Zn", "4c", 0.0848, 0.25, 0.7391], ["Zn", "4c", 0.3708, 0.25, 0.9135], ["F", "4c", 0.1918, 0.25, 0.7311], ["F", "4c", 0.2856, 0.25, 0.0722], ["F", "4c", 0.4706, 0.25, 0.7641], ["F", "8d", 0.0757, 0.5012, 0.5525], ["F", "8d", 0.0809, 0.0004, 0.9228], ["F", "8d", 0.1671, 0.5008, 0.2587]], "relaxed_in": "r²SCAN", "starting_structure": "a guess, made by putting other elements into another crystal's structure, and relaxing or resizing it with learned potentials"}, "ground_state": {"method": "r²SCAN", "program": "dft", "energy_above_hull_meV_per_atom": 0, "magnetic_order": "ferromagnetic", "kind_of_order_is_decided_in_this_method": false}, "notes_on_the_results": {"notes": ["Of the sites that DFT relaxed, the cheapest is Zn1.", "Relaxing moves the nearest atoms: 6 F by between 0.67 Å inwards and 0.52 Å outwards. That counts only the distance from the site, and the whole move is up to 1.54 Å. The distances that shorten by 0.4 Å or more, to under 3.6 Å, are 3 Ba–F from 3.23 to 2.77 Å, 1 Ba–F from 4.54 to 3.57 Å, 1 F–F from 2.80 to 1.50 Å, 1 F–F from 3.02 to 2.11 Å, 1 F–Zn from 4.12 to 3.34 Å, 1 F–F from 2.74 to 2.19 Å and 5 more, which may include new bonds.", "The vacancy is set against the supercell relaxed without it, which lies 0.07 eV under the undistorted crystal. A learned potential (PET-OMat) gave DFT its first guesses. It also pushed the atoms around this vacancy to look for other minima, and the lowest that it reached in that way led DFT to the form that counts. Such a search can miss a still lower one. Also relaxed: Zn1 from its first guess, 0.09 eV higher (its largest move is F's 1.11 Å and its shortest new contact is F–F at 1.92 Å); Zn2 from a pushed guess, 0.13 eV higher (its largest move is F's 1.49 Å and its shortest new contact is F–F at 1.92 Å); Zn1 from the undistorted crystal, 0.15 eV higher (its largest move is F's 1.56 Å and its shortest new contact is F–F at 1.98 Å); Zn2 from its first guess, 0.41 eV higher. Part of that comparison is only on the relaxation's coarser k-points.", "The remaining notes are on the crystal's structure and ground state.", "The magnetic order is undecided, since the lowest states are too close to rank with confidence.", "The ground state's Fermi level lies about 0.2 eV below a gap of about 6.3 eV, with 4 holes between them for every 52 atoms."]}, "run_times": {"this_property": ["The learned potential PET-OMat, relaxations of a supercell with a vacancy (103 atoms, 2 defect positions): 11 min on 16 vCPUs (AMD EPYC).", "r²SCAN relaxation in a fixed cell, 7 runs (16 k-points, spin-polarised): from 2.4 min (103 atoms, 6 steps) to 8.3 min (103 atoms, 13 steps) on 16 vCPUs (AMD EPYC), summing to 31 min.", "r²SCAN single point, 7 runs (spin-polarised): from 86 s (52 atoms, 32 k-points) to 7.8 min (103 atoms, 96 k-points) on 16 vCPUs, summing to 25 min.", "r²SCAN single point, 2 runs (96 k-points, spin-polarised): 6.0 min (103 atoms) and 7.7 min (104 atoms) on 32 vCPUs.", "Together these used 25 vCPU-hours.", "Its runs, timed or not, include those on the perfect crystal, but not any shared ones behind its element's energy."]}}